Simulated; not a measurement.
{"formula": "Ti2Pd6Cu", "space_group": "Fmmm", "property": "relaxed structure and formation energy", "method": {"name": "r²SCAN", "program": "dft", "known_error": "On alloys and other crystals with few anions or none in our tests, it missed measured formation enthalpies by 0.05 eV per atom and volumes by 1.5% on average. Its competing phases and elements may have used any of our builds. Put on one zero, their energies agreed within 0.13 meV per atom in nine of ten, but about one magnetic run in fifty ended in another state."}, "notes": ["A learned potential took the relaxation's first steps, and DFT finished it. No distortion of lower symmetry was looked for, except any that an order of spins or orbitals brings, so the crystal may be unstable against one.", "The hull is built from a list of measured and predicted phases of these elements, in the same method. Most of those were relaxed by a learned potential and then loosely by DFT, which in a few left the potential's cell as it was.", "In our tests the cohesive energies of 22 transition metals missed by 0.4 eV per atom on average, and a compound carries its elements' errors in proportion.", "The states at the Fermi level are averaged over about 0.1 eV.", "A label such as Pd1 counts that element's sites, in the structure's order.", "The formation energy is relative to ω-Ti (lower in r²SCAN than its usual form), fcc Pd (ferromagnetic in r²SCAN, unlike the real metal; the moments lower that metal by about 10 meV per Pd atom) and fcc Cu.", "Our list of phases has no other structure of this formula, so none was compared."], "values": {"formation_energy_eV_per_atom": -0.505, "energy_above_hull_meV_per_atom": 80, "cohesive_energy_eV_per_atom": 4.71, "band_gap_eV": 0.0, "states_at_fermi_level_per_eV_per_atom": 0.51, "unenhanced_sommerfeld_coefficient_mJ_per_K2_per_mol_of_atoms": 1.2, "density_g_per_cm3": 10.0, "volume_Å3_per_atom": 14.71, "magnetic_order": "none", "dimensions_of_bonding": 3, "is_polar": false, "nearest_neighbours_Å": {"Ti–Pd": 2.52, "Pd–Cu": 2.62}, "neighbours": {"Ti": "8 Pd (2 at 2.52, 4 at 2.62 and 2 at 2.69 Å), 2 Cu at 2.74 Å and 2 Ti at 3.15 Å [cuboctahedron]", "Pd1": "2 Ti at 2.52 Å, 2 Cu at 2.69 Å and 8 Pd (2 at 2.77, 2 at 2.87 and 4 at 2.91 Å) [cuboctahedron]", "Pd2": "1 Cu at 2.62 Å, 3 Ti (2 at 2.62 and 1 at 2.69 Å) and 8 Pd at 2.81 to 2.95 Å", "Cu": "8 Pd (4 at 2.62 and 4 at 2.69 Å) and 4 Ti at 2.74 Å [cuboctahedron]"}, "lowest_mixture_of_other_formulas": [{"formula": "TiPd3", "space_group": "P6_3/mmc", "share_of_atoms": 0.889, "formation_energy_eV_per_atom": -0.658, "structure_is_from": "the Materials Project"}, {"formula": "Cu", "share_of_atoms": 0.111}], "energy_above_that_mixture_meV_per_atom": 80}, "structure": {"cell": {"a": 4.099, "b": 10.704, "c": 12.073}, "sites": [["Ti", "8i", 0, 0, 0.3488], ["Pd", "8h", 0, 0.3372, 0], ["Pd", "16m", 0, 0.1509, 0.1705], ["Cu", "4a", 0, 0, 0]], "relaxed_in": "r²SCAN", "before_relaxation": {"source": "a calculated one from the Alexandria database", "space_group": "Fmmm", "cell": {"a": 4.121, "b": 10.858, "c": 12.205}, "sites": [["Ti", "8i", 0, 0, 0.3485], ["Pd", "8h", 0, 0.3375, 0], ["Pd", "16m", 0, 0.1508, 0.1706], ["Cu", "4a", 0, 0, 0]]}}, "notes_on_the_results": {"notes": ["No lower state came from starting with parallel or opposed spins."]}, "run_times": {"relaxation_and_ground_state": ["The learned potential PET-MAD, first guess at the structure, which DFT may not use (9 atoms): 13 s on 4 vCPUs (AMD EPYC).", "r²SCAN single point, 8 runs (9 atoms): from 9 s (81 k-points, spin-polarised) to 81 s (324 k-points, spin-polarised, light settings) on 4 vCPUs, summing to 3.2 min.", "r²SCAN single point, 4 runs (18 atoms, 160 k-points, spin-polarised, light settings): 14 to 15 s each on 16 vCPUs (AMD EPYC), summing to 59 s.", "r²SCAN relaxation (9 atoms, 324 k-points, 7 steps): 13 s on 16 vCPUs (Intel Xeon).", "r²SCAN single point with band energies (9 atoms, 375 k-points, bands at 259 k-points): 14 s on 16 vCPUs (AMD EPYC).", "Together these used 36 vCPU-minutes."]}}